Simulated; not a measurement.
{"formula": "InAs", "space_group": "P6_3mc", "property": "effective masses", "method": {"name": "r²SCAN+rVV10 without spin–orbit coupling or phonons, as the bare bands' conductivity masses, averaged over each edge's carriers at 300 K", "program": "The DFT code and BoltzTraP2 26.3.1"}, "notes": ["A carrier's mass is the harmonic mean over directions.", "The distance to the next band is the least at one k-point, among the states within 0.1 eV of the edge.", "A density-of-states mass gives the effective density of states at 300 K, and can lie under the conductivity mass where a band isn't parabolic.", "Spin–orbit coupling on its heavy atoms can change the masses markedly.", "Spin–orbit coupling splits a degenerate valence top, and can make the holes' density-of-states mass lighter."], "caution": "Some of these results are doubtful; see the notes after them.", "values": {"electron_mass_mₑ": 0.023, "electron_masses_by_direction_mₑ": {"in the ab plane": 0.022, "along c": 0.026}, "electron_density_of_states_mass_mₑ": 0.019, "effective_density_of_conduction_states_at_300_K_per_cm3": 6.7e+16, "conduction_bottom_at": "Γ", "distance_to_the_next_conduction_band_eV": 0.76, "hole_mass_mₑ": 0.64, "hole_masses_by_direction_mₑ": {"in the ab plane": 0.57, "along c": 0.84}, "hole_density_of_states_mass_mₑ": 0.98, "effective_density_of_valence_states_at_300_K_per_cm3": 2.4e+19, "valence_top_at": "Γ", "distance_to_the_next_valence_band_eV": 0.0}, "measured": ["Measured on InAs (phase not stated): electron mass 0.023 m_e (78 K, extrapolated to zero magnetic field from 10-60 kG, cyclotron resonance).", "Measured on InAs (F-43m): electron mass 0.026 m_e.", "Measured on InAs (F-43m): electron mass 0.023 m_e (bulk).", "Measured on InAs (F-43m): electron mass 0.022 m_e (300 K).", "Measured on InAs (phase not stated): electron mass 0.023 m_e (4 K).", "Measured on InAs (zincblende, F-43m): electron mass 0.024 m_e.", "Measured on InAs (phase not stated): electron mass 0.024 m_e (110 K, band-edge, magnetophonon resonance).", "Measured on InAs (phase not stated): hole mass 0.4 m_e (4 K).", "Measured on InAs (F-43m): hole mass 0.41 m_e (mean value).", "Measured on InAs (F-43m): hole mass 0.41 m_e (298 K).", "Measured on InAs (zincblende, F-43m): hole mass 0.41 m_e (300 K).", "Measured on InAs (F-43m): hole mass 0.4 m_e (averaged)."], "structure": {"cell": {"a": 4.291, "c": 7.054}, "sites": [["In", "2b", "1/3", "2/3", 0], ["As", "2b", "1/3", "2/3", 0.3742]], "relaxed_in": "r²SCAN+rVV10", "starting_structure": "a calculated one from the Open Quantum Materials Database"}, "ground_state": {"method": "r²SCAN+rVV10", "program": "dft", "energy_above_hull_meV_per_atom": 7, "magnetic_order": "none"}, "notes_on_the_results": {"notes": ["Two bands meet at the valence top.", "The gap of these bands, 0.18 eV, is well under HSE06's with spin–orbit coupling, 0.34, so a light band's mass is probably too light.", "The remaining notes are on the crystal's structure and ground state.", "The crystal lies 7 meV per atom above another structure of this formula, a measured one (COD 1537448) in space group F-43m.", "In r²SCAN+rVV10, a gap as narrow as this crystal's is often half the real one, or less."], "on_the_method": {"known_error": "These bands' gap is far from HSE06's, which our tests don't cover, and a light band's mass can then be off by a factor of two or more."}}, "run_times": {"this_property": ["r²SCAN+rVV10 single point with band energies, 6 runs (4 atoms, 245 k-points): from 13 s (bands at 53 k-points) to 51 s (bands at 320 k-points) on 4 vCPUs, summing to 2.4 min.", "BoltzTraP2, band interpolation and Boltzmann transport (4 atoms, 4 bands, 183 irreducible k-points): 20 s on 4 vCPUs (AMD EPYC).", "Together these used 11 vCPU-minutes."]}}